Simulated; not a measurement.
{"formula": "Ru3Rh", "space_group": "Pmm2", "property": "Mössbauer parameters", "of": {"nucleus": "99Ru"}, "method": {"name": "r²SCAN", "program": "dft", "known_error": "In our tests its isomer shifts missed 11 measured ones by 0.06 mm/s on average, of a range of 1.9."}, "notes": ["The parameters are for atoms at rest. Velocities are for the γ ray of 89.4 keV. The coupling is eQVzz, for the excited level's tabulated quadrupole moment Q of +231 mb (Stone, IAEA, INDC(NDS)-0833, 2021). A site's number counts its element's sites in the structure's order.", "The isomer shift is against Ru metal, from the density at the nucleus by a straight line that is fitted to the measured shifts of 11 sites. Four of those are complex ions, which we calculated in salts of our own choice. We haven't compared this nucleus's calculated couplings with measured ones.", "Where the asymmetry is near 1, the signs and Vzz's axis say little."], "values": {"sites": {"Ru1": {"isomer_shift_mm_per_s": -0.01, "quadrupole_coupling_mm_per_s": 0.08, "Vzz_1e21_V_per_m2": 1.07, "asymmetry": 0.73, "Vzz_axis": "along b"}, "Ru2": {"isomer_shift_mm_per_s": -0.01, "quadrupole_coupling_mm_per_s": -0.1, "Vzz_1e21_V_per_m2": -1.25, "asymmetry": 0.93, "Vzz_axis": "along b"}, "Ru3": {"isomer_shift_mm_per_s": 0.01, "quadrupole_coupling_mm_per_s": -0.06, "Vzz_1e21_V_per_m2": -0.75, "asymmetry": 0.13, "Vzz_axis": "along a (towards a neighbouring Ru)"}}, "mean_isomer_shift_mm_per_s": 0.0}, "structure": {"cell": {"a": 2.702, "b": 4.273, "c": 4.688}, "sites": [["Ru", "1a", 0, 0, 0], ["Ru", "1b", 0, 0.5, 0.3306], ["Ru", "1c", 0.5, 0, 0.4986], ["Rh", "1d", 0.5, 0.5, 0.8317]], "relaxed_in": "r²SCAN", "starting_structure": "a calculated one from the Alexandria database"}, "ground_state": {"method": "r²SCAN", "program": "dft", "energy_above_hull_meV_per_atom": 16, "magnetic_order": "none"}, "notes_on_the_results": {"notes": ["By Löwdin's projections, Ru1's d orbitals hold 7.18 electrons, and dxy + dx²−y² − (dxz + dyz)/2 − dz² is +0.05, with z along the axis of Vzz; Ru2's d orbitals hold 7.18 electrons, and dxy + dx²−y² − (dxz + dyz)/2 − dz² is +0.04, with z along the axis of Vzz; Ru3's d orbitals hold 7.18 electrons, and dxy + dx²−y² − (dxz + dyz)/2 − dz² is −0.03, with z along the axis of Vzz. These counts move charge from anions to cations, so they compare only between sites with like neighbours, and to about 0.03 electron. A positive imbalance makes Vzz more positive, but uneven p orbitals, which aren't counted, often outweigh it."]}, "run_times": {"this_property": ["r²SCAN single point with electric field gradients, 2 runs (4 atoms): 40 s (7,280 k-points) and 1.7 min (18,240 k-points) on 16 vCPUs (Intel Xeon).", "r²SCAN single point (4 atoms, 3,740 k-points): 78 s on 4 vCPUs (Intel Xeon).", "Together these used 43 vCPU-minutes."]}}